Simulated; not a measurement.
{"formula": "Rb2BaSnTe4", "space_group": "I-42m", "property": "relaxed structure and formation energy", "method": {"name": "r²SCAN+rVV10", "program": "dft"}, "notes": ["A learned potential took the relaxation's first steps, and DFT finished it. No distortion of lower symmetry was looked for, except any that an order of spins or orbitals brings, so the crystal may be unstable against one.", "The values with spin–orbit coupling rest on a further run, with no atom moved. All the others leave it out.", "The hull is built from a list of measured and predicted phases of these elements, in the same method. Most of those were relaxed by a learned potential and then loosely by DFT, which in a few left the potential's cell as it was.", "The formation energy is relative to bcc Rb, bcc Ba, grey Sn and trigonal Te.", "Our list of phases has no other structure of this formula, so none was compared.", "The gap in r²SCAN+rVV10 is typically 20 to 30% too narrow, by our tests.", "With spin–orbit coupling a gap in r²SCAN+rVV10 is usually too narrow, so it needn't be nearer the real one than the gap without."], "structure": {"cell": {"a": 8.662, "c": 8.339}, "sites": [["Rb", "4c", 0, 0.5, 0], ["Ba", "2a", 0, 0, 0], ["Sn", "2b", 0, 0, 0.5], ["Te", "8i", 0.1858, 0.1858, 0.3053]], "relaxed_in": "r²SCAN+rVV10", "before_relaxation": {"source": "a calculated one, made by putting other elements into a structure from the Materials Project or the Crystallography Open Database and relaxing it with the learned potential PET-OMat", "space_group": "I-42m", "cell": {"a": 8.915, "c": 8.465}, "sites": [["Rb", "4c", 0, 0.5, 0], ["Ba", "2a", 0, 0, 0], ["Sn", "2b", 0, 0, 0.5], ["Te", "8i", 0.1814, 0.1814, 0.3053]]}}, "values": {"formation_energy_eV_per_atom": -1.152, "energy_above_hull_meV_per_atom": 12, "cohesive_energy_eV_per_atom": 3.32, "band_gap_eV": 1.31, "gap_is_direct": true, "least_direct_gap_eV": 1.31, "density_g_per_cm3": 4.98, "volume_Å3_per_atom": 39.1, "magnetic_order": "none", "formation_energy_with_spin_orbit_eV_per_atom": -1.149, "band_gap_with_spin_orbit_eV": 1.17, "least_direct_gap_with_spin_orbit_eV": 1.26, "dimensions_of_bonding": 3, "is_polar": false, "nearest_neighbours_Å": {"Sn–Te": 2.8, "Ba–Te": 3.41, "Rb–Te": 3.55}, "neighbours": {"Rb": "8 Te (4 at 3.55 and 4 at 4.06 Å) [RbTe₈ triangular dodecahedron]", "Ba": "8 Te (4 at 3.41 and 4 at 4.18 Å) and 2 Sn at 4.17 Å [distorted BaTe₈ triangular dodecahedron]", "Sn": "4 Te at 2.80 Å [SnTe₄ tetrahedron]", "Te": "1 Sn at 2.80 Å, 2 Ba at 3.41 and 4.18 Å and 4 Rb (2 at 3.55 and 2 at 4.06 Å)"}, "lowest_mixture_of_other_formulas": [{"formula": "Rb2SnTe3", "space_group": "Cmce", "share_of_atoms": 0.75, "formation_energy_eV_per_atom": -0.848, "structure_is_by_analogy": true}, {"formula": "BaTe", "space_group": "Fm-3m", "share_of_atoms": 0.25, "formation_energy_eV_per_atom": -2.114, "structure_is_from": "the Materials Project"}], "energy_above_that_mixture_meV_per_atom": 12}, "notes_on_the_results": {"notes": ["Through its 8 Te, Ba shares edges with 2 Sn, and corners with 8 Ba and 4 Sn. Through its 4 Te, Sn shares edges with 2 Ba, and corners with 4 Ba. That count leaves out Rb.", "No moments survive from a start with parallel spins.", "The band gap is direct, at the zone-boundary point k = (1, 0, 0). Here k is in the reciprocal axes of the conventional cell."], "on_the_method": {"known_error": "On compounds with a large volume per atom in our tests, it missed measured formation enthalpies by 0.06 eV per atom and volumes by 1.7% on average. Its competing phases and elements may have used any of our builds. Put on one zero, their energies agreed within 0.13 meV per atom in nine of ten, but about one magnetic run in fifty ended in another state."}}, "run_times": {"relaxation_and_ground_state": ["The learned potential PET-MAD, first guess at the structure, which DFT may not use (8 atoms): 14 s on 4 vCPUs (Intel Xeon).", "r²SCAN+rVV10 single point, 2 runs (8 atoms, 3×3×3 k-mesh): 6 s and 24 s (spin-polarised) on 4 vCPUs.", "r²SCAN+rVV10 relaxation (8 atoms, 3×3×3 k-mesh, 6 steps): 18 s on 4 vCPUs (Intel Xeon).", "r²SCAN+rVV10 relaxation (8 atoms, 5×5×5 k-mesh, 4 steps): 11 s on 16 vCPUs (Intel Xeon).", "r²SCAN+rVV10 single point with band energies, 2 runs (8 atoms, 3×3×3 k-mesh): 11 s (bands at 3 k-points) and 13 s (bands at 39 k-points) on 4 vCPUs.", "r²SCAN+rVV10+SOC single point with band energies, 2 runs (8 atoms, 3×3×3 k-mesh): 9 s (bands at 8 k-points) and 11 s (with a search for the band edges over many further k-points) on 16 vCPUs (Intel Xeon).", "Together these used 14 vCPU-minutes."]}}